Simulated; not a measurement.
{"formula": "ZnBrCl", "space_group": "Cmc2_1", "property": "electric field gradients and quadrupole couplings", "method": {"name": "r²SCAN+rVV10", "program": "dft", "known_error": "In our tests on 74 crystals, 83 quadrupole couplings of various elements lay typically 10% from the measured ones, and within 25% four times in five, though small ones can be far off."}, "notes": ["The gradients are for atoms at rest. Vzz is the tensor's principal value of largest size. A coupling is the size of eQVzz/h, for the isotope's tabulated quadrupole moment Q (Stone, IAEA, INDC(NDS)-0833, 2021).", "The remaining notes are on the crystal's structure and ground state.", "The gap of a halide in r²SCAN+rVV10 is typically 25 to 35% too narrow, by our tests."], "caution": "Some of these results are doubtful; see the notes after them.", "structure": {"cell": {"a": 3.799, "b": 14.232, "c": 5.986}, "sites": [["Zn", "4a", 0, 0.0815, 0], ["Br", "4a", 0, 0.3278, 0.3805], ["Cl", "4a", 0, 0.0697, 0.3811]], "relaxed_in": "r²SCAN+rVV10", "starting_structure": "a calculated one from the Alexandria database"}, "values": {"sites": {"Zn": {"Vzz_1e21_V_per_m2": -0.94, "asymmetry": 0.26, "isotope": "67Zn", "quadrupole_coupling_size_MHz": 2.77, "highest_NQR_line_MHz": 0.82}, "Br": {"Vzz_1e21_V_per_m2": -26.9, "asymmetry": 0.54, "isotope": "79Br", "quadrupole_coupling_size_MHz": 201, "highest_NQR_line_MHz": 105}, "Cl": {"Vzz_1e21_V_per_m2": -11.6, "asymmetry": 0.98, "isotope": "35Cl", "quadrupole_coupling_size_MHz": 22.9, "highest_NQR_line_MHz": 13.1}}}, "ground_state": {"method": "r²SCAN+rVV10", "program": "dft", "energy_above_hull_meV_per_atom": 3, "magnetic_order": "none"}, "notes_on_the_results": {"notes": ["By Löwdin's projections, Cl's p orbital along the axis of Vzz holds 1.98 electrons, and the two across it 1.84 each on average. These counts move charge from anions to cations, so they compare only between sites with like neighbours, and to about 0.03 electron. In our tests an imbalance of under 0.2 electron followed the gradient poorly.", "Where the asymmetry is near 1, Vzz's sign and axis say little.", "The remaining notes are on the crystal's structure and ground state.", "The crystal's relaxation began in space group P2_1 with 6 atoms in the primitive cell, and ended within 0.03 Å of the higher symmetry of space group Cmc2_1.", "Learned potentials relaxed some other structures of this formula and put them higher, and DFT didn't calculate them, so one may still be lower."]}, "run_times": {"this_property": ["r²SCAN+rVV10 single point with electric field gradients (6 atoms, 240 k-points): 26 s on 4 vCPUs (Intel Xeon).", "r²SCAN+rVV10 single point (6 atoms, 240 k-points): 33 s on 4 vCPUs (Intel Xeon).", "Together these used 3.9 vCPU-minutes."]}}